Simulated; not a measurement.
{"formula": "Na2AgMnBr6", "space_group": "P1", "property": "orbital make-up of the electronic states", "method": {"name": "r²SCAN+U+rVV10 (U = 1.7 eV on Mn), with Löwdin's projections of the states", "program": "our DFT code", "known_error": "In our tests on eleven compounds of Cr to Ni, VASP's U, which acts on other orbitals than our DFT code's, gave the d states 1 to 9 points more of the valence edge, in one made the lowest empty state another band's, and moved the d states' centre up by up to 0.4 eV and the anion's p down by up to 0.6 in the five where those were compared, while another choice of orbitals often changes a share by 10 to 60% of itself."}, "notes": ["Our DFT code projects the states on free atoms' orbitals, made orthogonal by Löwdin's method, and our own script averages over energy, so counts and shares are approximate.", "A shell's centre is the mean energy of the middle 80% of its filled states, over all its element's atoms, and its marks are the means around their 10% and 90% points. Its count includes its share of the bonds, so a formally empty shell has one too.", "Energies are from the Fermi level, and states are counted down to −12 eV, or −17 for Br 4p. A shell may have gaps between its marks, so its centre is a mean and needn't be a level. Weight in a distant band can pull a mark far out, and the centre too.", "The U lowers the filled states of the shell that it acts on and raises the empty ones, so these figures depend on its size.", "Densities of states are of both spins, and are converged to about 5%, except beside narrow peaks and in dips. Those at the Fermi level are averaged over about 0.1 eV, so beside a steep edge they take in its tail.", "The rest of the states lies in shells that aren't named, such as most elements' outer s, or in no orbital, as between the atoms. Most metals' empty p shells aren't projected on, so their neighbours' counts and shares take in part of that weight.", "These states are calculated without spin–orbit coupling, which would split Br 4p.", "The remaining notes are on the crystal's structure and ground state.", "r²SCAN+U+rVV10 can choose the wrong magnetic order, or give one to a crystal that really has none."], "caution": "The crystal's structure or ground state is in some doubt; see the notes after the results.", "structure": {"cell": {"a": 7.046, "b": 7.146, "c": 7.374, "alpha": 61.98, "beta": 61.58, "gamma": 59.54}, "sites": [["Na", "1a", 0, 0, 0], ["Na", "1a", 0.4948, 0.4914, 0.5132], ["Ag", "1a", 0.1998, 0.1949, 0.4103], ["Mn", "1a", 0.6974, 0.6923, 0.9152], ["Br", "1a", 0.0523, 0.8129, 0.6846], ["Br", "1a", 0.3383, 0.5741, 0.1611], ["Br", "1a", 0.4457, 0.0558, 0.6757], ["Br", "1a", 0.5721, 0.9248, 0.1738], ["Br", "1a", 0.8237, 0.4405, 0.6768], ["Br", "1a", 0.9341, 0.3262, 0.1711]], "relaxed_in": "r²SCAN+U+rVV10 (U = 1.7 eV on Mn)", "starting_structure": "a calculated one from the Alexandria database"}, "values": {"filled_shells": {"Ag 4d": {"electrons_per_atom": 9.7, "centre_eV": -3.09, "lower_mark_eV": -4.2, "upper_mark_eV": -1.3}, "Mn 3d": {"electrons_per_atom": 5.2, "centre_eV": -3.81, "lower_mark_eV": -4.5, "upper_mark_eV": -1.6}, "Br 4p": {"electrons_per_atom": 5.6, "centre_eV": -2.11, "lower_mark_eV": -4.1, "upper_mark_eV": -0.8}}, "states_at_the_fermi_level_per_eV_per_atom": 0.17, "mean_states_per_eV_per_atom_in_ranges_from_the_fermi_level": {"−1.5 to 0 eV": 0.91, "−0.3 to 0 eV": 0.22, "0 to 0.3 eV": 0.22, "0 to 1.5 eV": 0.067}, "shares_at_the_fermi_level_percent": {"Br 4p": 69, "Ag 4d": 19, "Mn 3d": 9, "the rest": 2}, "states_at_the_fermi_level_per_eV_per_atom_of_its_element": {"Ag 4d": 0.33, "Mn 3d": 0.16, "Br 4p": 0.19}}, "ground_state": {"method": "r²SCAN+U+rVV10", "program": "our DFT code", "energy_above_hull_meV_per_atom": 39, "magnetic_order": "ferromagnetic"}, "notes_on_the_results": {"notes": ["Within 1.5 eV of the Fermi level the density of states, per eV and atom and averaged over about 0.1 eV, is highest (1.87) at −1.10 eV. It stays above half of that from −2.58 to −0.93 eV, which reaches beyond those 1.5 eV. Within 1.5 eV of the Fermi level it is lowest (0.000) at the upper end of that range.", "The remaining notes are on the crystal's structure and ground state.", "The electrons with a U may settle in several states, and this is the lowest that a search found in this cell.", "The crystal comes out as a metal with its U, which suits insulators: a U favours moments, and an order of charges or orbitals that would open a gap can be missed."]}, "run_times": {"this_property": ["Our DFT code, r²SCAN+U+rVV10 single point with density of states (10 atoms, 252 k-points, 1,573-point k-mesh for the density of states, spin-polarised): 11 min on 16 vCPUs (Intel Xeon)."]}}